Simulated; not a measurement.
{"formula": "MgAlSi", "space_group": "Pnma", "property": "plasma frequency and Fermi velocity", "method": {"name": "r²SCAN", "program": "The DFT code and BoltzTraP2 26.3.1", "known_error": "In our tests on 28 metals, its plasma frequencies missed the measured ones by 13% in the median and were mostly too high, most of all in the magnets Fe and FeSn, at 1.7 and 2.6 times the measured."}, "notes": ["BoltzTraP2 interpolated the bands from 1141 irreducible k-points. The sums over the Fermi surface are at 300 K, without spin–orbit coupling. The plasma frequency is Drude's, unscreened. All electrons are taken to have one mean free path λ, which isn't calculated. Correlations that make electrons heavier are left out."], "structure": {"cell": {"a": 6.566, "b": 3.998, "c": 8.003}, "sites": [["Mg", "4c", 0.038, 0.25, 0.1743], ["Al", "4c", 0.1392, 0.25, 0.5674], ["Si", "4c", 0.2586, 0.25, 0.8783]], "relaxed_in": "r²SCAN", "starting_structure": "a calculated one from the Materials Project"}, "values": {"plasma_frequency_eV": 5.69, "rms_fermi_velocity_1e5_m_per_s": 9.33, "resistivity_times_mean_free_path_1e-16_ohm_m2": 14.9, "lowest_plasma_frequency_eV": 3.34, "highest_plasma_frequency_eV": 6.96, "resistivity_times_mean_free_path_along_best_axis_1e-16_ohm_m2": 10.0, "resistivity_times_mean_free_path_along_worst_axis_1e-16_ohm_m2": 37.9}, "ground_state": {"method": "r²SCAN", "program": "dft", "energy_above_hull_meV_per_atom": 77, "magnetic_order": "none"}, "notes_on_the_results": {"notes": ["The plasma frequency is 6.96 eV along b, 6.13 along c and 3.34 along a, with a root mean square of 5.69.", "The resistivity times λ is 10.0 × 10⁻¹⁶ Ω m² along b, 13.3 along c and 37.9 along a, with a harmonic mean of 14.9."]}, "run_times": {"this_property": ["r²SCAN single point with band energies, 7 runs (12 atoms, 224 k-points): from 7 s (bands at 180 k-points) to 19 s (bands at 1,141 k-points) on 16 vCPUs (AMD EPYC), summing to 75 s.", "BoltzTraP2, band interpolation and Boltzmann transport, 4 runs (12 atoms, 6 bands): from 4 s (69 irreducible k-points) to 9 s (1,141 irreducible k-points) on 4 vCPUs (AMD EPYC), summing to 26 s.", "Together these used 22 vCPU-minutes."]}}